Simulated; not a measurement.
{"formula": "BaMg2RhIn", "space_group": "P4/mmm", "property": "relaxed structure and formation energy", "method": {"name": "r²SCAN", "program": "dft", "known_error": "On alloys and other crystals with few anions or none in our tests, it missed measured formation enthalpies by 0.05 eV per atom and volumes by 1.5% on average. Its competing phases and elements may have used any of our builds. Put on one zero, their energies agreed within 0.13 meV per atom in nine of ten, but about one magnetic run in fifty ended in another state."}, "notes": ["A learned potential took the relaxation's first steps, and DFT finished it. No distortion of lower symmetry was looked for, except any that an order of spins or orbitals brings, so the crystal may be unstable against one.", "The hull is built from a list of measured and predicted phases of these elements, in the same method. Most of those were relaxed by a learned potential and then loosely by DFT, which in a few left the potential's cell as it was.", "In our tests the cohesive energies of 22 transition metals missed by 0.4 eV per atom on average, and a compound carries its elements' errors in proportion.", "The states at the Fermi level are averaged over about 0.1 eV.", "The formation energy is relative to bcc Ba, hcp Mg, fcc Rh and tetragonal In.", "Our list of phases has no other structure of this formula, so none was compared."], "caution": "Some of these results are doubtful; see the notes after them.", "values": {"formation_energy_eV_per_atom": -0.423, "energy_above_hull_meV_per_atom": 66, "cohesive_energy_eV_per_atom": 3.08, "band_gap_eV": 0.0, "states_at_fermi_level_per_eV_per_atom": 0.52, "unenhanced_sommerfeld_coefficient_mJ_per_K2_per_mol_of_atoms": 1.22, "density_g_per_cm3": 4.97, "volume_Å3_per_atom": 26.99, "magnetic_order": "ferromagnetic", "kind_of_order_is_decided_in_this_method": true, "net_moment_μB_per_formula_unit": 0.45, "dimensions_of_bonding": 3, "is_polar": false, "nearest_neighbours_Å": {"Mg–Rh": 2.55, "Rh–In": 2.59, "Ba–In": 3.61}, "neighbours": {"Ba": "4 In at 3.61 Å and 8 Mg at 3.64 Å [cuboctahedron]", "Mg": "2 Rh at 2.55 Å (180° apart), 4 Mg at 3.61 Å, 4 Ba at 3.64 Å and 4 In at 3.64 Å", "Rh": "4 Mg at 2.55 Å and 2 In at 2.59 Å", "In": "2 Rh at 2.59 Å (180° apart) and 4 Ba at 3.61 Å"}, "lowest_mixture_of_other_formulas": [{"formula": "Mg2Rh", "space_group": "I4/mmm", "share_of_atoms": 0.6, "formation_energy_eV_per_atom": -0.429, "structure_is_from": "the Materials Project"}, {"formula": "BaIn", "space_group": "Cmcm", "share_of_atoms": 0.4, "formation_energy_eV_per_atom": -0.579, "structure_is_from": "the Materials Project"}], "energy_above_that_mixture_meV_per_atom": 66}, "structure": {"cell": {"a": 5.104, "c": 5.181}, "sites": [["Ba", "1a", 0, 0, 0], ["Mg", "2e", 0, 0.5, 0.5], ["Rh", "1d", 0.5, 0.5, 0.5], ["In", "1c", 0.5, 0.5, 0]], "relaxed_in": "r²SCAN", "before_relaxation": {"source": "a calculated one from the Alexandria database", "space_group": "P4/mmm", "cell": {"a": 5.122, "c": 5.231}, "sites": [["Ba", "1a", 0, 0, 0], ["Mg", "2e", 0, 0.5, 0.5], ["Rh", "1d", 0.5, 0.5, 0.5], ["In", "1c", 0.5, 0.5, 0]]}}, "notes_on_the_results": {"notes": ["DFT often gives a metal weak moments that the real one lacks, so this one's may not be real."]}, "run_times": {"relaxation_and_ground_state": ["The learned potential PET-MAD, first guess at the structure, which DFT may not use (5 atoms): 13 s on 4 vCPUs (AMD EPYC).", "r²SCAN single point, 11 runs: from 5 s (5 atoms, 250 k-points, light settings) to 17 s (10 atoms, 128 k-points, spin-polarised, light settings) on 4 vCPUs, summing to 1.9 min.", "r²SCAN relaxation (5 atoms, 288 k-points, spin-polarised, 5 steps): 21 s on 4 vCPUs (Intel Xeon).", "r²SCAN single point with band energies (5 atoms, 640 k-points, bands at 168 k-points, spin-polarised): 25 s on 16 vCPUs (AMD EPYC).", "Together these used 17 vCPU-minutes."]}}